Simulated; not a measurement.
{"formula": "Ca2TiVO6", "space_group": "C2/m", "property": "effective masses", "method": {"name": "r²SCAN+U without spin–orbit coupling or phonons, as the bare bands' conductivity masses, averaged over each edge's carriers at 300 K", "program": "The DFT code and BoltzTraP2 26.3.1"}, "notes": ["A carrier's mass is the harmonic mean over directions.", "The distance to the next band is the least at one k-point, among the states within 0.1 eV of the edge.", "The masses are averaged over magnetic domains.", "The moments are held in their order, which a real crystal may have lost at 300 K. Another order, even of nearly the same energy, can halve or double a heavy mass.", "Values are capped at 50 mₑ. A heavier mass is only rough, and the interpolation's noise can make it far too light.", "These masses can depend strongly on the U, and with the same U two codes differed by a quarter in one of our tests. Real carriers in such a crystal may hop as small polarons, which are left out.", "The remaining notes are on the crystal's structure and ground state.", "r²SCAN+U can choose the wrong magnetic order, or give one to a crystal that really has none.", "A U can give moments to a compound with one d electron that really has none, as it does the metal SrVO₃, and VO₂, whose ions really pair."], "caution": "Some of these results are doubtful; see the notes after them.", "structure": {"cell": {"a": 9.222, "b": 5.422, "c": 5.431, "beta": 125.8}, "sites": [["Ca", "4i", 0.2499, 0, 0.7628], ["Ti", "2a", 0, 0, 0], ["V", "2d", 0, 0.5, 0.5], ["O", "4i", 0.2576, 0, 0.3388], ["O", "8j", 0.0447, 0.2493, 0.7963]], "relaxed_in": "r²SCAN+U (U = 1.4 eV on Ti and 1 eV on V)", "starting_structure": "a calculated one from the Alexandria database"}, "values": {"electron_mass_mₑ": 0.97, "electron_masses_by_direction_mₑ": {"normal to the bc plane": 0.65, "along b": 1.3, "along c": 1.3}, "electron_density_of_states_mass_mₑ": 1.9, "effective_density_of_conduction_states_at_300_K_per_cm3": 6.5e+19, "distance_to_the_next_conduction_band_of_its_spin_eV": 0.12, "hole_mass_mₑ": 7.0, "hole_masses_by_direction_mₑ": {"along b": 3.6, "along c": 6.9, "normal to the bc plane": "over 50"}, "hole_density_of_states_mass_mₑ": 17, "effective_density_of_valence_states_at_300_K_per_cm3": 1.7e+21, "distance_to_the_next_valence_band_of_its_spin_eV": 1.29}, "ground_state": {"method": "r²SCAN+U", "program": "dft", "energy_above_hull_meV_per_atom": 17, "magnetic_order": "antiferromagnetic"}, "notes_on_the_results": {"notes": ["Holes: 3.58 mₑ along b, 6.91 along c and 190 normal to the bc plane, with a harmonic mean of 6.99. Their density-of-states mass, with all bands and valleys, is 16.5 mₑ. At the edge's own wavevector, the next band of its spin lies 1.75 eV lower. Among the states within 0.1 eV of the edge, that vertical distance falls to about 1.29 eV.", "The gap of these bands, 0.73 eV, is well under HSE06's, 2.16, but HSE06 can overstate the gaps of such compounds, so either may be the nearer.", "The magnetic cell is twice as large as the crystal's primitive cell. That folds the bands, so the next band can be the same one, brought from another wavevector.", "The remaining notes are on the crystal's structure and ground state.", "Another structure of this formula, one from Alexandria in space group P2_1/c, lies 11 meV per atom below the crystal."], "on_the_method": {"known_error": "We have no test on magnets or on bands as narrow as its holes', whose masses depend strongly on the functional and the U, and whose real carriers often hop as small polarons."}}, "run_times": {"this_property": ["r²SCAN+U single point with band energies, 5 runs (20 atoms, 192 k-points, spin-polarised): from 38 s (bands at 122 k-points) to 77 s (bands at 320 k-points) on 16 vCPUs (AMD EPYC), summing to 4.5 min.", "BoltzTraP2, band interpolation and Boltzmann transport (20 atoms, 6 bands, 655 irreducible k-points): 7 s on 4 vCPUs (AMD EPYC).", "Together these used 72 vCPU-minutes."]}}